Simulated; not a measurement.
{"series": "Capture at the (+3/+2) level of defects on a site of O in rutile SnO₂", "what_changes": "the atom that is put in", "about": "These values are gathered from the members' own records, and the series may have further members that aren't given here. A pair of members is compared in the methods that have both. The methods disagree on it if two put it in opposite orders, each by more than any stated margin, and it's otherwise too close to tell if one is within that margin. Signs are counted likewise. A percentage is null where the mean size is within the margin. Agreement between methods doesn't show that they're right.", "quantities": [{"quantity": "the level above the valence band, in eV", "methods_and_checks": ["DFT, in supercells of 120 to 224 sites, with the screened hybrid HSE06, r²SCAN with 1/ε∞ of exact exchange (DD-r²SCAN), the middle-range hybrid HISS and plain r²SCAN. Each has its own band edges and its own curves, along the line between the two charges' minima. A small v is a vacancy. HSE06's levels passed their lab check, missing 55 measured ones, mostly in Si, Ge and GaN, by 0.13 eV on average (10% of the gap), while HISS's and r²SCAN's failed it. HSE06's differences within a host missed by 0.14 eV, nearly their own mean size, its only three in oxides were about 0.4 eV too shallow, and no gate oxide or silicon nitride was checked."], "members": [{"member": "C_O", "note": "Its own record has further notes. In C_O(+3), C has left its site. In C_O(+2), C has left its site. Its +3 is a form that was reached from a neighbouring charge, 1.22 eV (43% of the gap) under the search's, and other members may have such a form uncounted. The search for starts, in HSE06 or r²SCAN, met a state well under its own lowest C_O(+3), at this charge or another, in which the host had rearranged further or another defect had formed. That state wasn't taken as a start.", "HSE06": 2.08, "DD-r²SCAN": 2.54, "HISS": 2.61, "r²SCAN": 1.2}, {"member": "N_O", "note": "+3 is never the stable charge. +2 is never the stable charge. Its own record has further notes. In N_O(+3), N has left its site. In N_O(+2), N has left its site. It's outside the gap in r²SCAN.", "HSE06": 0.75, "DD-r²SCAN": 1.3, "HISS": 1.34}]}, {"quantity": "the mean of the two charges' relaxation energies, in eV", "methods_and_checks": ["DFT, in supercells of 120 to 224 sites, with the screened hybrid HSE06, r²SCAN with 1/ε∞ of exact exchange (DD-r²SCAN), the middle-range hybrid HISS and plain r²SCAN. Each has its own band edges and its own curves, along the line between the two charges' minima. A small v is a vacancy. These missed their lab check: 20 in HSE06, mostly in GaN, were too large by 0.17 eV on average (53% of their mean), as an offset and not a factor, though changes within a host were good to 28%."], "members": [{"member": "C_O", "note": "Its own record has further notes. In C_O(+3), C has left its site. In C_O(+2), C has left its site. Its +3 is a form that was reached from a neighbouring charge, 1.22 eV (43% of the gap) under the search's, and other members may have such a form uncounted. HSE06's and r²SCAN's rest on an extended curve. In DD-r²SCAN the relaxation energy of C_O(+2) is from a calculated point that the curves leave out, where the carrier has partly spread.", "HSE06": 1.89, "DD-r²SCAN": 2.03, "HISS": 2.18, "r²SCAN": 1.73}, {"member": "N_O", "note": "+3 is never the stable charge. +2 is never the stable charge. Its own record has further notes. In N_O(+3), N has left its site. In N_O(+2), N has left its site. r²SCAN's rests on an extended curve.", "HSE06": 1.5, "DD-r²SCAN": 1.64, "HISS": 1.72, "r²SCAN": 1.36}], "agreement": {"margin": 0.03, "all methods": {"on_each_member's_sign": {"agree": 2, "disagree": 0}, "on_each_pair's_order": {"agree": 1, "disagree": 0}}, "DD-r²SCAN against HSE06": {"on_each_member's_sign": {"agree": 2, "disagree": 0}, "on_each_pair's_order": {"agree": 1, "disagree": 0}, "mean_absolute_difference_as_percent_of_the_mean_size": 8.3, "mean_absolute_difference_in_changes_between_members_as_percent_of_their_mean_size": 0.0}, "HISS against HSE06": {"on_each_member's_sign": {"agree": 2, "disagree": 0}, "on_each_pair's_order": {"agree": 1, "disagree": 0}, "mean_difference": 0.255, "mean_absolute_difference_as_percent_of_the_mean_size": 15.0, "mean_absolute_difference_in_changes_between_members_as_percent_of_their_mean_size": 17.9}, "r²SCAN against HSE06": {"on_each_member's_sign": {"agree": 2, "disagree": 0}, "on_each_pair's_order": {"agree": 1, "disagree": 0}, "mean_difference": -0.15, "mean_absolute_difference_as_percent_of_the_mean_size": 8.8, "mean_absolute_difference_in_changes_between_members_as_percent_of_their_mean_size": 5.1}}}, {"quantity": "the classical barrier to capturing an electron, in eV, where the level is in the gap and the curves give one under 2.5", "methods_and_checks": ["DFT, in supercells of 120 to 224 sites, with the screened hybrid HSE06, r²SCAN with 1/ε∞ of exact exchange (DD-r²SCAN), the middle-range hybrid HISS and plain r²SCAN. Each has its own band edges and its own curves, along the line between the two charges' minima. A small v is a vacancy. These missed their lab check: half of 16 in HSE06 were 0.12 to 2.3 eV where the measured activation energy is under 0.09, so a high one doesn't show that the real capture is slow."], "members": [{"member": "C_O", "note": "Its own record has further notes. In C_O(+3), C has left its site. In C_O(+2), C has left its site. Its +3 is a form that was reached from a neighbouring charge, 1.22 eV (43% of the gap) under the search's, and other members may have such a form uncounted. HSE06's, DD-r²SCAN's, HISS's and r²SCAN's rest on an extended curve."}, {"member": "N_O", "note": "+3 is never the stable charge. +2 is never the stable charge. Its own record has further notes. In N_O(+3), N has left its site. In N_O(+2), N has left its site. HSE06's and DD-r²SCAN's rest on an extended curve.", "HSE06": 0.04}]}, {"quantity": "the classical barrier to capturing a hole, in eV, where the level is in the gap and the curves give one under 2.5", "methods_and_checks": ["DFT, in supercells of 120 to 224 sites, with the screened hybrid HSE06, r²SCAN with 1/ε∞ of exact exchange (DD-r²SCAN), the middle-range hybrid HISS and plain r²SCAN. Each has its own band edges and its own curves, along the line between the two charges' minima. A small v is a vacancy. These missed their lab check: half of 16 in HSE06 were 0.12 to 2.3 eV where the measured activation energy is under 0.09, so a high one doesn't show that the real capture is slow."], "members": [{"member": "C_O", "note": "Its own record has further notes. In C_O(+3), C has left its site. In C_O(+2), C has left its site. Its +3 is a form that was reached from a neighbouring charge, 1.22 eV (43% of the gap) under the search's, and other members may have such a form uncounted.", "HSE06": 0.03, "DD-r²SCAN": 0.05, "HISS": 0.02}, {"member": "N_O", "note": "+3 is never the stable charge. +2 is never the stable charge. Its own record has further notes. In N_O(+3), N has left its site. In N_O(+2), N has left its site.", "HSE06": 0.09, "DD-r²SCAN": 0.01, "HISS": 0.02}]}]}